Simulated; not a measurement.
{"formula": "C6H4CdN2O4S3", "space_group": "P2_12_12_1", "property": "effective masses", "method": {"name": "r²SCAN+rVV10 without spin–orbit coupling or phonons, as the bare bands' conductivity masses, averaged over each edge's carriers at 300 K", "program": "The DFT code and BoltzTraP2 26.3.1"}, "notes": ["A carrier's mass is the harmonic mean over directions.", "The distance to the next band is the least at one k-point, among the states within 0.1 eV of the edge.", "A density-of-states mass gives the effective density of states at 300 K, and can lie under the conductivity mass where a band isn't parabolic.", "Values are capped at 50 mₑ. A heavier mass is only rough, and the interpolation's noise can make it far too light.", "Coordinates of k are in the reciprocal axes of the conventional cell.", "The remaining notes are on the crystal's structure and ground state.", "The gap in r²SCAN+rVV10 is typically 20 to 30% too narrow, by our tests."], "caution": "Some of these results are doubtful; see the notes after them.", "values": {"electron_mass_mₑ": 15, "electron_masses_by_direction_mₑ": {"along a": 9.4, "along b": 16, "along c": 39}, "electron_density_of_states_mass_mₑ": 12, "effective_density_of_conduction_states_at_300_K_per_cm3": 1e+21, "conduction_bottom_at": "near k = (0.1, 0, 0)", "distance_to_the_next_conduction_band_eV": 0.0, "hole_mass_mₑ": 5.4, "hole_masses_by_direction_mₑ": {"along a": 2.5, "along b": 6.6, "along c": "over 50"}, "hole_density_of_states_mass_mₑ": 5.0, "effective_density_of_valence_states_at_300_K_per_cm3": 2.8e+20, "valence_top_at": "zone-boundary point k = (0.5, 0, 0.5)", "distance_to_the_next_valence_band_eV": 0.0}, "structure": {"cell": {"a": 4.687, "b": 8.027, "c": 25.666}, "sites": [["Cd", "4a", 0.1962, 0.1616, 0.4377], ["C", "4a", 0.0166, 0.8376, 0.3623], ["C", "4a", 0.0527, 0.6141, 0.4387], ["C", "4a", 0.0853, 1.0043, 0.0212], ["C", "4a", 0.1196, 0.2213, 0.6317], ["C", "4a", 0.2241, 0.807, 0.1826], ["C", "4a", 0.2207, 0.0984, 0.7847], ["O", "4a", 0.0402, 0.3698, 0.4909], ["O", "4a", 0.1318, 0.6671, 0.8725], ["O", "4a", 0.1914, 0.9489, 0.4985], ["O", "4a", 0.2413, 0.3036, 0.5967], ["N", "4a", 0.1468, 0.0054, 0.8248], ["N", "4a", 0.2031, 0.958, 0.3682], ["H", "4a", 0.0211, 0.8705, 0.1763], ["H", "4a", 0.1536, 0.5404, 0.4082], ["H", "4a", 0.181, 0.6838, 0.1989], ["H", "4a", 0.2165, 0.6864, 0.4589], ["S", "4a", 0.0144, 0.7597, 0.2994], ["S", "4a", 0.0446, 0.077, 0.7258], ["S", "4a", 0.207, 0.2583, 0.0894]], "relaxed_in": "r²SCAN+rVV10", "starting_structure": "a measured one from the Crystallography Open Database"}, "ground_state": {"method": "r²SCAN+rVV10", "program": "dft", "energy_above_hull_meV_per_atom": 262, "magnetic_order": "none"}, "notes_on_the_results": {"notes": ["Holes, whose edge lies at the zone-boundary point k = (0.5, 0, 0.5): 2.46 mₑ along a, 6.60 along b and over 890 along c, with a harmonic mean of 5.36. Their density-of-states mass, with all bands and valleys, is 5.01 mₑ. Two bands meet at the edge, to within 5 meV.", "HSE06 puts the conduction bottom at Γ, so the electrons' masses may differ from these."], "on_the_method": {"known_error": "We have no test on bands as narrow as its electrons' and holes', whose masses depend strongly on the functional, and whose real carriers often hop as small polarons."}}, "run_times": {"this_property": ["r²SCAN+rVV10 single point with band energies, 6 runs (80 atoms, 15 k-points): from 14 s (bands at 2 k-points) to 6.9 min (bands at 320 k-points) on 16 vCPUs (AMD EPYC), summing to 15 min.", "BoltzTraP2, band interpolation and Boltzmann transport (80 atoms, 12 bands, 97 irreducible k-points): 3 s on 4 vCPUs (AMD EPYC).", "Together these used 4.0 vCPU-hours."]}}